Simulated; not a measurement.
{"formula": "HfTi5Al3", "space_group": "P6_3/mcm", "property": "a calculation that gave no result", "of": {"calculation": "the spins' linear response", "settings": {"transition": "Néel", "functional": "r2SCAN"}}, "method": {"name": "the spins' linear response, for the crystal as relaxed in r²SCAN", "program": "dft"}, "caution": "The crystal's structure or ground state is in some doubt; see the notes after the results.", "structure": {"cell": {"a": 7.942, "c": 5.635}, "sites": [["Hf", "2b", 0, 0, 0], ["Ti", "4d", "1/3", "2/3", 0], ["Ti", "6g", 0.3385, 0, 0.25], ["Al", "6g", 0.6666, 0, 0.25]], "relaxed_in": "r²SCAN", "starting_structure": "a calculated one from the Alexandria database"}, "ground_state": {"method": "r²SCAN", "program": "dft", "energy_above_hull_meV_per_atom": 35, "magnetic_order": "antiferromagnetic"}, "notes_on_the_results": {"notes": ["The calculation in r²SCAN gave no ordering temperature. The response couldn't be completed, as happens where a moment dies on the finer mesh or the state is unstable, so there are no values.", "The remaining notes are on the crystal's structure and ground state.", "DFT often gives a metal weak moments that the real one lacks, so this one's may not be real."]}, "run_times": {"this_calculation": ["r²SCAN single point (18 atoms, 80 k-points, spin-polarised, light settings): 27 s on 4 vCPUs (AMD EPYC).", "r²SCAN single point with exchange couplings, stopped by an error (18 atoms, 441 k-points, spin-polarised): 27 min on 16 vCPUs (AMD EPYC).", "Together these used 7.3 vCPU-hours."]}}